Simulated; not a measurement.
{"formula": "Fe13Ge3", "space_group": "Pm-3m", "property": "relaxed structure and formation energy", "method": {"name": "r²SCAN", "program": "dft", "known_error": "On magnetic metals in our tests, it missed measured formation enthalpies by 0.08 eV per atom and volumes by 2% on average."}, "notes": ["A learned potential took the relaxation's first steps, and DFT finished it. No distortion of lower symmetry was looked for, except any that an order of spins or orbitals brings, so the crystal may be unstable against one.", "The hull is built from a list of measured and predicted phases of these elements, in the same method. Most of those were relaxed by a learned potential and then loosely by DFT, which in a few left the potential's cell as it was.", "In our tests the cohesive energies of 22 transition metals missed by 0.4 eV per atom on average, and a compound carries its elements' errors in proportion.", "The states at the Fermi level are averaged over about 0.1 eV.", "A label such as Fe1 counts that element's sites, in the structure's order.", "The formation energy is relative to ferromagnetic bcc Fe and diamond Ge.", "Our list of phases has no other structure of this formula, so none was compared.", "r²SCAN puts the magnetic metals Cr, Fe and Co too low in energy beside many of their compounds, so one that has been made can seem unstable, most of all where that element is among its competing phases. In our tests, the formation energies of CoSb, Co₂P, Zr₂Co, HfCo₂, FeGe, FeSi and Cr₃Si lay about 0.1 to 0.2 eV per atom above measured ones, but those of Pt's alloys with Cr or Fe (CrPt₃, FePt, FePt₃ and Fe₃Pt) lay about as far below.", "r²SCAN can give a metal moments that are too large, or that the real one lacks, and can choose the wrong order."], "structure": {"cell": {"a": 5.775}, "sites": [["Fe", "1a", 0, 0, 0], ["Fe", "1b", 0.5, 0.5, 0.5], ["Fe", "3c", 0, 0.5, 0.5], ["Fe", "8g", 0.2543, 0.2543, 0.2543], ["Ge", "3d", 0.5, 0, 0]], "relaxed_in": "r²SCAN", "before_relaxation": {"source": "a calculated one from the Materials Project", "space_group": "Pm-3m", "cell": {"a": 5.765}, "sites": [["Fe", "1a", 0, 0, 0], ["Fe", "1b", 0.5, 0.5, 0.5], ["Fe", "3c", 0, 0.5, 0.5], ["Fe", "8g", 0.2544, 0.2544, 0.2544], ["Ge", "3d", 0.5, 0, 0]]}}, "values": {"formation_energy_eV_per_atom": -0.034, "energy_above_hull_meV_per_atom": 31, "cohesive_energy_eV_per_atom": 4.55, "band_gap_eV": 0.0, "states_at_fermi_level_per_eV_per_atom": 0.65, "unenhanced_sommerfeld_coefficient_mJ_per_K2_per_mol_of_atoms": 1.54, "density_g_per_cm3": 8.14, "volume_Å3_per_atom": 12.04, "magnetic_order": "ferromagnetic", "kind_of_order_is_decided_in_this_method": true, "net_moment_μB_per_formula_unit": 33.42, "dimensions_of_bonding": 3, "is_polar": false, "nearest_neighbours_Å": {"Fe–Fe": 2.46, "Fe–Ge": 2.52}, "neighbours": {"Fe1": "8 Fe at 2.54 Å and 6 Ge at 2.89 Å", "Fe2": "14 Fe (8 at 2.46 and 6 at 2.89 Å)", "Fe3": "10 Fe (8 at 2.49 and 2 at 2.89 Å) and 4 Ge at 2.89 Å", "Fe4": "11 Fe at 2.46 to 2.94 Å and 3 Ge at 2.52 Å", "Ge": "14 Fe (8 at 2.52 and 6 at 2.89 Å)"}, "lowest_mixture_of_other_formulas": [{"formula": "Fe3Ge", "space_group": "Pm-3m", "share_of_atoms": 0.583, "formation_energy_eV_per_atom": -0.075, "structure_is_from": "the Materials Project"}, {"formula": "Fe9Ge", "space_group": "C2/m", "share_of_atoms": 0.417, "formation_energy_eV_per_atom": -0.05, "structure_is_by_analogy": true}], "energy_above_that_mixture_meV_per_atom": 31}, "notes_on_the_results": {"notes": ["The relaxed crystal is itself among the listed phases, one from the Materials Project, and the Materials Project or the COD lists a sample in its space group."]}, "run_times": {"relaxation_and_ground_state": ["r²SCAN single point, 11 runs (16 atoms): from 14 s (256 k-points, light settings) to 2.0 min (256 k-points, spin-polarised, light settings) on 4 vCPUs, summing to 9.2 min.", "r²SCAN single point, 7 runs (spin-polarised): from 24 s (16 atoms, 500 k-points) to 8.4 min (32 atoms, 250 k-points) on 16 vCPUs, summing to 14 min.", "r²SCAN relaxation, 4 runs (spin-polarised): from 49 s (16 atoms, 256 k-points, 6 steps) to 20 min (32 atoms, 175 k-points, 7 steps) on 16 vCPUs (AMD EPYC), summing to 32 min.", "r²SCAN single point, with its SCF unconverged (16 atoms, 256 k-points, spin-polarised, light settings): 2.3 min on 4 vCPUs (AMD EPYC).", "r²SCAN single point with band energies (16 atoms, 500 k-points, bands at 55 k-points, spin-polarised): 71 s on 16 vCPUs (AMD EPYC).", "Together these used 13 vCPU-hours."]}}